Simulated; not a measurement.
{"formula": "YOF", "space_group": "Pnma", "property": "Seebeck coefficient against doping and temperature", "of": {"carriers": "electrons"}, "method": {"name": "Boltzmann equation at a constant relaxation time, on HSE06's bands with spin–orbit coupling, as our own script fitted them to its levels and r²SCAN's", "program": "The DFT code and BoltzTraP2 26.3.1", "known_error": "In our only tests with gaps over 1 eV in r²SCAN, on three oxides and TiCoSb, whose gaps reach 2.2 eV, it fell short of all 14 measured coefficients, typically by a third. Our checks add no k-points between the lines that a note describes, so a value can occasionally be off by several times what they show, above all where many bands cross near an edge, as in a supercell."}, "notes": ["Each mass is that of one parabolic band with as many electrons and the same conductivity or Seebeck coefficient.", "The values without an axis are for grains of all orientations side by side.", "While one sign of carrier conducts, the coefficient depends on how the relaxation time changes with energy, and not on its length. The second set of values has scattering in proportion to the density of states, which in doped crystals missed measurements by more, nearly always falling short, and sometimes had the wrong sign.", "Doping only moves the Fermi level in the static crystal's bands, which is crude at 10²¹ per cm³. Phonon drag and polarons are left out, and whether the crystal can be so doped or so heated isn't calculated.", "The remaining notes are on the crystal's structure and ground state.", "The gap in r²SCAN is typically 20 to 30% too narrow, by our tests."], "structure": {"cell": {"a": 10.961, "b": 3.697, "c": 4.064}, "sites": [["Y", "4c", 0.1014, 0.25, 0.2467], ["O", "4c", 0.0165, 0.25, 0.7449], ["F", "4c", 0.2736, 0.25, 0.5884]], "relaxed_in": "r²SCAN", "starting_structure": "a calculated one from the Alexandria database"}, "values": {"net_doping_per_cm3": [1e+18, 1e+19, 1e+20, 1e+21], "seebeck_coefficient_microvolt_per_K": {"300 K": [-412, -222, -77, -60], "600 K": [-513, -318, -149, -106], "900 K": [-607, -411, -236, -147]}, "seebeck_coefficient_with_scattering_by_density_of_states_microvolt_per_K": {"300 K": [-366, -178, -52, 98], "600 K": [-456, -262, -93, 53], "900 K": [-521, -324, -141, 10]}, "seebeck_coefficient_by_axis_microvolt_per_K": {"a": {"300 K": [null, null, -75, null], "600 K": [-512, -316, -146, null], "900 K": [-604, -408, -233, -147]}, "b": {"300 K": [-411, -220, -81, -72], "600 K": [-518, -324, -160, -124], "900 K": [-624, -428, -255, -165]}, "c": {"300 K": [-414, -223, -74, -36], "600 K": [-508, -312, -138, -73], "900 K": [-586, -390, -210, -109]}}, "conductivity_over_relaxation_time_1e18_per_ohm_m_s": {"300 K": [0.052, 0.51, 4.9, 29], "600 K": [0.049, 0.48, 4.6, 25], "900 K": [0.039, 0.38, 3.5, 21]}, "conductivity_over_relaxation_time_by_axis_1e18_per_ohm_m_s": {"a": {"300 K": [null, null, 4.2, 25], "600 K": [0.042, 0.41, 3.9, 21], "900 K": [0.033, 0.33, 3.0, 18]}, "b": {"300 K": [0.06, 0.59, 5.6, 40], "600 K": [0.057, 0.56, 5.4, 36], "900 K": [0.048, 0.47, 4.4, 31]}, "c": {"300 K": [0.051, 0.5, 4.8, 22], "600 K": [0.047, 0.47, 4.3, 19], "900 K": [0.036, 0.35, 3.1, 16]}}, "fermi_level_above_the_conduction_band_bottom_eV": {"300 K": [-0.06, 0.01, 0.14, 0.39], "600 K": [-0.17, -0.05, 0.11, 0.34], "900 K": [-0.33, -0.15, 0.05, 0.29]}, "conductivity_mass_in_electron_masses": {"300 K": [0.55, 0.55, 0.58, 0.98], "600 K": [0.58, 0.58, 0.62, 1.1], "900 K": [0.73, 0.73, 0.8, 1.3]}, "seebeck_mass_in_electron_masses": {"300 K": [0.53, 0.54, 0.57, 2.0], "600 K": [0.58, 0.59, 0.65, 1.9], "900 K": [0.8, 0.81, 0.93, 2.0]}, "highest_power_factor_over_relaxation_time_1e10_W_per_m_K2_s": {"300 K": 10, "600 K": 28, "900 K": 46}, "doping_at_that_power_factor_per_cm3": {"300 K": 1e+21, "600 K": 1e+21, "900 K": 1e+21}, "seebeck_coefficient_at_that_power_factor_microvolt_per_K": {"300 K": -60, "600 K": -106, "900 K": -147}, "with_a_coefficient_of_at_least_100_microvolt_per_K": {"highest_power_factor_over_relaxation_time_1e10_W_per_m_K2_s": {"300 K": 3.1}, "doping_at_that_power_factor_per_cm3": {"300 K": 4e+19}, "seebeck_coefficient_at_that_power_factor_microvolt_per_K": {"300 K": -122}}, "gap_of_these_bands_eV": 6.65}, "ground_state": {"method": "r²SCAN", "program": "dft", "energy_above_hull_meV_per_atom": 19, "magnetic_order": "none"}, "notes_on_the_results": {"notes": ["The bands are r²SCAN's, corrected by a fit to HSE06's own levels at 44 k-points. Near the edges the fit misses a point that is left out of it by about 2 meV, on average.", "The bands have a gap of 6.65 eV, against a gap of 5.62 eV in r²SCAN with spin–orbit coupling.", "Within 0.3 eV of their bottom, the conduction bands have minima at Γ (one valley).", "The sums count the calculated bands' states within 1.2 eV of the band edges, with BoltzTraP2's limit on the Fermi function's argument (fd._FD_XMAX) set to 60. For the second set, our script finds the mean squared velocity at each energy in bins of 0.005 meV, on up to eight randomly shifted k-meshes.", "BoltzTraP2 interpolated the bands from 480 k-points that symmetry leaves distinct, and misses further points near the edges by about 1 meV. The crystal's lattice planes lie up to 11.0 Å apart, so each k-point near a band edge was put on a line of 12 across the zone, at right angles to those planes. As a check, the sums were repeated with lines of half as many, and with a Fourier series that is smoother from one line to the next, each time with other random shifts. That changes the given tables of Seebeck coefficients and conductivities by 5% or less, with a coefficient's size taken as at least 86 μV/K and at most 500. Any that it changes by over 5%, or doesn't give, is null, as is an axis's coefficient wherever its conductivity is. So is any mass or power factor that rests on one, or itself changes by over 10%, or whose best doping isn't settled.", "The highest power factor is sought among the dopings of 10¹⁷ to 10²¹ per cm³ that give the coefficient the carriers' own sign, and leave the Fermi level within 0.5 eV of the gap. At 300, 600 and 900 K it is still rising at one of those limits. At 300 K its coefficient is under 100 μV/K in size, so the carriers' own conduction of heat would leave a poor thermoelectric.", "The remaining notes are on the crystal's structure and ground state.", "The crystal lies 19 meV per atom above another structure of this formula, a measured one (COD 2106385) in space group R-3m."]}, "run_times": {"this_property": ["r²SCAN+SOC single point with band energies, 8 runs (12 atoms, 60 k-points): from 7 s (bands at 12 k-points) to 45 s (bands at 133 k-points) on 16 vCPUs, summing to 2.8 min.", "Gaussian-process model of a hybrid's correction to the bands, 3 runs: 2 s each on 4 vCPUs (AMD EPYC), summing to 6 s.", "HSE06+SOC single point with band energies, 2 runs (12 atoms, 30 k-points, light settings): 65 s (bands at 14 k-points) and 96 s (bands at 18 k-points) on 16 vCPUs (AMD EPYC).", "BoltzTraP2, band interpolation and Boltzmann transport, 3 runs (12 atoms, 14 bands): from 20 s (480 irreducible k-points) to 25 s (272 irreducible k-points) on 4 vCPUs (AMD EPYC), summing to 69 s.", "BoltzTraP2, band interpolation and search for valleys (12 atoms, 14 bands, 220 irreducible k-points): 4 s on 4 vCPUs (AMD EPYC).", "Together these used 92 vCPU-minutes."]}}